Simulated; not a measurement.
{"series": "O K edges: added H atoms in amorphous In–Ga oxide (In:Ga = 1:1)", "what_changes": "the site", "about": "These values are gathered from the members' own records, and the series may have further members that aren't given here. A pair of members is compared in the methods that have both. The methods disagree on it if two put it in opposite orders, each by more than any stated margin, and it's otherwise too close to tell if one is within that margin. Signs are counted likewise. A percentage is null where the mean size is within the margin. Agreement between methods doesn't show that they're right.", "quantities": [{"quantity": "the edge of a hydroxyl's O at charge +1, in eV", "methods_and_checks": ["Plane-wave PAW DFT in VASP 6.6.1, with the potentials In_d, Ga_d_GW, Zn, O and H, at 450 eV, in a periodic amorphous cell of about 72 metal atoms, made self-consistent at the one k-point (¼, ¼, ¼). Each run begins with a rough one in PBEsol, which in a charged cell gives a BRMIX warning, as it starts from neutral atoms. Every run is a single point at a structure that r²SCAN relaxed in our DFT code, in a cell that a learned potential had quenched. A defect's structure is a minimum from a search about one site. It needn't be the lowest there, nor its charge the stable one. The cell has one defect for about 100 O, and a uniform background cancels any charge. Its O are matched to the perfect film's by the least movement, which also names any vacant site, and a distance from the defect is from the nearest of that site and its H. The O K edge is the absorption of X-rays by one O's 1s electron, in the dipole approximation, as the mean of three polarisations. The cell is made self-consistent, without spin, with a whole 1s electron or half of one taken from that O and from the cell, in the meta-GGA r²SCAN or LAK. With that density held, the empty levels are found at four special k-points. A line's energy is its level, plus the cost in total energy of the whole hole in the same functional, plus one constant for each method, which puts crystalline ZnO's highest peak at 537.6 eV, the median of seven published spectra, which span 1.1 eV. Lines are Gaussians, 1 eV wide at half height, and there are no vibrations or excitations of a second electron. Everything is for 528 to 548 eV. The edge is where the cross-section first reaches 0.25 Mb, the mean energy is weighted by it, and a peak is a maximum that stands out by 3% of the highest. An initial-state shift is the depth of r²SCAN's 1s level with no hole, less the mean in the perfect cell. For that, the levels of the half of the atoms that lie furthest from the defect are aligned with the perfect cell's. The O is the hydroxyl's, or at a vacancy the one within 4 Å whose level the vacancy changes most, up or down. It's compared with the O at the same site of the perfect film. A film's spectrum would be the mean over all its O. The initial-state shifts aren't corrected for the charged defect's periodic images or background. In, Ga and Zn count as bonded to O within 2.65, 2.35 and 2.5 Å, and to H within 2.45, 2.2 and 2.25, and H to O within 1.3. At three sites in r²SCAN with a whole hole, a 3×3×3 mesh in place of the four k-points changed the cross-section by 1% on average, and moved the edge and peaks by at most 0.1 eV, though a faint peak can come or go. No larger cell was tried, and no second code has repeated a spectrum. Six measured peaks of crystalline β-Ga₂O₃, In₂O₃ and Mg(OH)₂ were compared with our nearest ones. On the scale that we had fixed beforehand, from the highest peaks of ZnO and MgO, r²SCAN's with a whole hole were 1.0 eV off on average, or 30% of the peaks' spacing, which misses our bar of 15%. That matched different peaks of MgO, so after seeing the spectra we set the scale here on ZnO alone. On it the miss is 0.5 eV (15%) with a whole hole in either functional, which is no fresh test. Half a hole does as well on the oxides, but gives no separate first peak in the hydroxide. The heights weren't checked, and we found no measured spectrum of a film like these or of a defect."], "members": [{"member": "cell 1, site 124, O 165 (InGa)", "r²SCAN, whole hole": 533.18, "r²SCAN, half a hole": 533.25, "LAK, whole hole": 533.24}, {"member": "cell 1, site 140, O 103 (InGa2)", "note": "Its form lies over another that a wider search found at its site.", "r²SCAN, whole hole": 533.83, "r²SCAN, half a hole": 533.97, "LAK, whole hole": 533.91}, {"member": "cell 1, site 163, O 75 (In3)", "r²SCAN, whole hole": 533.11, "r²SCAN, half a hole": 533.0, "LAK, whole hole": 533.22}, {"member": "cell 1, site 78, O 130 (InGa)", "note": "Its form lies over another that a wider search found at its site.", "r²SCAN, whole hole": 533.25, "r²SCAN, half a hole": 533.07, "LAK, whole hole": 533.38}, {"member": "cell 2, site 102, O 102 (In2Ga)", "r²SCAN, whole hole": 533.49, "r²SCAN, half a hole": 533.54, "LAK, whole hole": 533.61}, {"member": "cell 2, site 105, O 151 (In2Ga)", "r²SCAN, whole hole": 534.03, "r²SCAN, half a hole": 534.15, "LAK, whole hole": 534.0}, {"member": "cell 2, site 133, O 135 (In2)", "r²SCAN, whole hole": 532.92, "r²SCAN, half a hole": 532.92, "LAK, whole hole": 532.99}, {"member": "cell 2, site 170, O 134 (In2Ga)", "r²SCAN, whole hole": 533.45, "r²SCAN, half a hole": 533.37, "LAK, whole hole": 533.49}, {"member": "cell 3, site 111, O 165 (In2Ga)", "r²SCAN, whole hole": 533.62, "r²SCAN, half a hole": 533.84, "LAK, whole hole": 533.69}, {"member": "cell 3, site 133, O 155 (In2)", "r²SCAN, whole hole": 533.22, "r²SCAN, half a hole": 533.31, "LAK, whole hole": 533.29}, {"member": "cell 3, site 149, O 107 (InGa)", "note": "Its form leaves a lasting rearrangement of the film.", "r²SCAN, whole hole": 532.92, "r²SCAN, half a hole": 532.8, "LAK, whole hole": 533.02}, {"member": "cell 3, site 88, O 164 (InGa)", "note": "Its form leaves a lasting rearrangement of the film. Its form lies over another that a wider search found at its site.", "r²SCAN, whole hole": 533.0, "r²SCAN, half a hole": 532.83, "LAK, whole hole": 533.12}, {"member": "cell 4, site 108, O 120 (In2Ga)", "r²SCAN, whole hole": 534.03, "r²SCAN, half a hole": 534.33, "LAK, whole hole": 533.87}, {"member": "cell 4, site 131, O 151 (In3)", "note": "Its form leaves a lasting rearrangement of the film.", "r²SCAN, whole hole": 533.45, "r²SCAN, half a hole": 533.41, "LAK, whole hole": 533.55}, {"member": "cell 4, site 163, O 82 (In2)", "r²SCAN, whole hole": 532.55, "r²SCAN, half a hole": 532.71, "LAK, whole hole": 532.6}, {"member": "cell 4, site 91, O 166 (In3)", "note": "Its form leaves a lasting rearrangement of the film.", "r²SCAN, whole hole": 533.56, "r²SCAN, half a hole": 533.5, "LAK, whole hole": 533.66}, {"member": "cell 5, site 122, O 86 (In2Ga)", "r²SCAN, whole hole": 533.8, "r²SCAN, half a hole": 533.86, "LAK, whole hole": 533.86}, {"member": "cell 5, site 125, O 169 (In2Ga)", "r²SCAN, whole hole": 533.38, "r²SCAN, half a hole": 533.33, "LAK, whole hole": 533.4}, {"member": "cell 5, site 135, O 145 (In3)", "r²SCAN, whole hole": 532.99, "r²SCAN, half a hole": 532.84, "LAK, whole hole": 533.03}, {"member": "cell 5, site 99, O 150 (InGa2)", "note": "Its form leaves a lasting rearrangement of the film.", "r²SCAN, whole hole": 533.61, "r²SCAN, half a hole": 533.7, "LAK, whole hole": 533.64}, {"member": "cell 6, site 109, O 89 (In2)", "r²SCAN, whole hole": 533.04, "r²SCAN, half a hole": 533.24, "LAK, whole hole": 533.02}, {"member": "cell 6, site 122, O 101 (In2Ga)", "r²SCAN, whole hole": 533.55, "r²SCAN, half a hole": 533.56, "LAK, whole hole": 533.56}, {"member": "cell 6, site 76, O 84 (InGa)", "note": "Its form leaves a lasting rearrangement of the film.", "r²SCAN, whole hole": 533.74, "r²SCAN, half a hole": 534.25, "LAK, whole hole": 533.62}, {"member": "cell 6, site 79, O 169 (InGa)", "note": "Its form leaves a lasting rearrangement of the film.", "r²SCAN, whole hole": 533.48, "r²SCAN, half a hole": 533.49, "LAK, whole hole": 533.52}, {"member": "cell 7, site 116, O 168 (InGa)", "note": "Its form leaves a lasting rearrangement of the film.", "r²SCAN, whole hole": 533.36, "r²SCAN, half a hole": 533.42, "LAK, whole hole": 533.44}, {"member": "cell 7, site 133, O 178 (InGa)", "r²SCAN, whole hole": 532.42, "r²SCAN, half a hole": 532.59, "LAK, whole hole": 532.39}, {"member": "cell 7, site 74, O 97 (In2)", "r²SCAN, whole hole": 533.19, "r²SCAN, half a hole": 533.18, "LAK, whole hole": 533.26}, {"member": "cell 7, site 87, O 99 (Ga2)", "r²SCAN, whole hole": 534.16, "r²SCAN, half a hole": 534.32, "LAK, whole hole": 534.18}, {"member": "cell 8, site 135, O 106 (Ga2)", "r²SCAN, whole hole": 534.24, "r²SCAN, half a hole": 534.6, "LAK, whole hole": 534.33}, {"member": "cell 8, site 169, O 169 (In2Ga)", "r²SCAN, whole hole": 533.46, "r²SCAN, half a hole": 533.56, "LAK, whole hole": 533.52}, {"member": "cell 8, site 73, O 177 (In3)", "note": "Its form leaves a lasting rearrangement of the film.", "r²SCAN, whole hole": 533.61, "r²SCAN, half a hole": 533.6, "LAK, whole hole": 533.7}, {"member": "cell 8, site 88, O 146 (InGa)", "r²SCAN, whole hole": 533.22, "r²SCAN, half a hole": 533.14, "LAK, whole hole": 533.34}], "agreement": {"margin": 0.1, "all methods": {"on_each_member's_sign": {"agree": 32, "disagree": 0}, "on_each_pair's_order": {"agree": 388, "disagree": 7, "too_close_to_tell": 101}}, "r²SCAN, half a hole against r²SCAN, whole hole": {"on_each_member's_sign": {"agree": 32, "disagree": 0}, "on_each_pair's_order": {"agree": 411, "disagree": 1, "too_close_to_tell": 84}, "mean_difference": 0.0569, "mean_absolute_difference_as_percent_of_the_mean_size": 0.0, "mean_absolute_difference_in_changes_between_members_as_percent_of_their_mean_size": 35.9}, "LAK, whole hole against r²SCAN, whole hole": {"on_each_member's_sign": {"agree": 32, "disagree": 0}, "on_each_pair's_order": {"agree": 409, "disagree": 0, "too_close_to_tell": 87}, "mean_difference": 0.0497, "mean_absolute_difference_as_percent_of_the_mean_size": 0.0, "mean_absolute_difference_in_changes_between_members_as_percent_of_their_mean_size": 14.2}}}, {"quantity": "the mean energy of a hydroxyl's O at charge +1, in eV", "methods_and_checks": ["Plane-wave PAW DFT in VASP 6.6.1, with the potentials In_d, Ga_d_GW, Zn, O and H, at 450 eV, in a periodic amorphous cell of about 72 metal atoms, made self-consistent at the one k-point (¼, ¼, ¼). Each run begins with a rough one in PBEsol, which in a charged cell gives a BRMIX warning, as it starts from neutral atoms. Every run is a single point at a structure that r²SCAN relaxed in our DFT code, in a cell that a learned potential had quenched. A defect's structure is a minimum from a search about one site. It needn't be the lowest there, nor its charge the stable one. The cell has one defect for about 100 O, and a uniform background cancels any charge. Its O are matched to the perfect film's by the least movement, which also names any vacant site, and a distance from the defect is from the nearest of that site and its H. The O K edge is the absorption of X-rays by one O's 1s electron, in the dipole approximation, as the mean of three polarisations. The cell is made self-consistent, without spin, with a whole 1s electron or half of one taken from that O and from the cell, in the meta-GGA r²SCAN or LAK. With that density held, the empty levels are found at four special k-points. A line's energy is its level, plus the cost in total energy of the whole hole in the same functional, plus one constant for each method, which puts crystalline ZnO's highest peak at 537.6 eV, the median of seven published spectra, which span 1.1 eV. Lines are Gaussians, 1 eV wide at half height, and there are no vibrations or excitations of a second electron. Everything is for 528 to 548 eV. The edge is where the cross-section first reaches 0.25 Mb, the mean energy is weighted by it, and a peak is a maximum that stands out by 3% of the highest. An initial-state shift is the depth of r²SCAN's 1s level with no hole, less the mean in the perfect cell. For that, the levels of the half of the atoms that lie furthest from the defect are aligned with the perfect cell's. The O is the hydroxyl's, or at a vacancy the one within 4 Å whose level the vacancy changes most, up or down. It's compared with the O at the same site of the perfect film. A film's spectrum would be the mean over all its O. The initial-state shifts aren't corrected for the charged defect's periodic images or background. In, Ga and Zn count as bonded to O within 2.65, 2.35 and 2.5 Å, and to H within 2.45, 2.2 and 2.25, and H to O within 1.3. At three sites in r²SCAN with a whole hole, a 3×3×3 mesh in place of the four k-points changed the cross-section by 1% on average, and moved the edge and peaks by at most 0.1 eV, though a faint peak can come or go. No larger cell was tried, and no second code has repeated a spectrum. Six measured peaks of crystalline β-Ga₂O₃, In₂O₃ and Mg(OH)₂ were compared with our nearest ones. On the scale that we had fixed beforehand, from the highest peaks of ZnO and MgO, r²SCAN's with a whole hole were 1.0 eV off on average, or 30% of the peaks' spacing, which misses our bar of 15%. That matched different peaks of MgO, so after seeing the spectra we set the scale here on ZnO alone. On it the miss is 0.5 eV (15%) with a whole hole in either functional, which is no fresh test. Half a hole does as well on the oxides, but gives no separate first peak in the hydroxide. The heights weren't checked, and we found no measured spectrum of a film like these or of a defect."], "members": [{"member": "cell 1, site 124, O 165 (InGa)", "r²SCAN, whole hole": 539.74, "r²SCAN, half a hole": 540.34, "LAK, whole hole": 539.75}, {"member": "cell 1, site 140, O 103 (InGa2)", "note": "Its form lies over another that a wider search found at its site.", "r²SCAN, whole hole": 539.79, "r²SCAN, half a hole": 540.56, "LAK, whole hole": 539.81}, {"member": "cell 1, site 163, O 75 (In3)", "r²SCAN, whole hole": 539.14, "r²SCAN, half a hole": 539.73, "LAK, whole hole": 539.15}, {"member": "cell 1, site 78, O 130 (InGa)", "note": "Its form lies over another that a wider search found at its site.", "r²SCAN, whole hole": 539.53, "r²SCAN, half a hole": 540.27, "LAK, whole hole": 539.54}, {"member": "cell 2, site 102, O 102 (In2Ga)", "r²SCAN, whole hole": 539.76, "r²SCAN, half a hole": 540.4, "LAK, whole hole": 539.82}, {"member": "cell 2, site 105, O 151 (In2Ga)", "r²SCAN, whole hole": 539.78, "r²SCAN, half a hole": 540.51, "LAK, whole hole": 539.74}, {"member": "cell 2, site 133, O 135 (In2)", "r²SCAN, whole hole": 539.34, "r²SCAN, half a hole": 539.96, "LAK, whole hole": 539.33}, {"member": "cell 2, site 170, O 134 (In2Ga)", "r²SCAN, whole hole": 539.69, "r²SCAN, half a hole": 540.36, "LAK, whole hole": 539.7}, {"member": "cell 3, site 111, O 165 (In2Ga)", "r²SCAN, whole hole": 539.39, "r²SCAN, half a hole": 540.15, "LAK, whole hole": 539.37}, {"member": "cell 3, site 133, O 155 (In2)", "r²SCAN, whole hole": 539.31, "r²SCAN, half a hole": 540.04, "LAK, whole hole": 539.31}, {"member": "cell 3, site 149, O 107 (InGa)", "note": "Its form leaves a lasting rearrangement of the film.", "r²SCAN, whole hole": 539.77, "r²SCAN, half a hole": 540.45, "LAK, whole hole": 539.79}, {"member": "cell 3, site 88, O 164 (InGa)", "note": "Its form leaves a lasting rearrangement of the film. Its form lies over another that a wider search found at its site.", "r²SCAN, whole hole": 539.7, "r²SCAN, half a hole": 540.34, "LAK, whole hole": 539.72}, {"member": "cell 4, site 108, O 120 (In2Ga)", "r²SCAN, whole hole": 539.5, "r²SCAN, half a hole": 540.3, "LAK, whole hole": 539.45}, {"member": "cell 4, site 131, O 151 (In3)", "note": "Its form leaves a lasting rearrangement of the film.", "r²SCAN, whole hole": 538.89, "r²SCAN, half a hole": 539.59, "LAK, whole hole": 538.89}, {"member": "cell 4, site 163, O 82 (In2)", "r²SCAN, whole hole": 539.42, "r²SCAN, half a hole": 540.02, "LAK, whole hole": 539.41}, {"member": "cell 4, site 91, O 166 (In3)", "note": "Its form leaves a lasting rearrangement of the film.", "r²SCAN, whole hole": 539.03, "r²SCAN, half a hole": 539.7, "LAK, whole hole": 539.03}, {"member": "cell 5, site 122, O 86 (In2Ga)", "r²SCAN, whole hole": 539.4, "r²SCAN, half a hole": 540.09, "LAK, whole hole": 539.4}, {"member": "cell 5, site 125, O 169 (In2Ga)", "r²SCAN, whole hole": 539.73, "r²SCAN, half a hole": 540.39, "LAK, whole hole": 539.75}, {"member": "cell 5, site 135, O 145 (In3)", "r²SCAN, whole hole": 539.59, "r²SCAN, half a hole": 540.15, "LAK, whole hole": 539.63}, {"member": "cell 5, site 99, O 150 (InGa2)", "note": "Its form leaves a lasting rearrangement of the film.", "r²SCAN, whole hole": 539.74, "r²SCAN, half a hole": 540.41, "LAK, whole hole": 539.72}, {"member": "cell 6, site 109, O 89 (In2)", "r²SCAN, whole hole": 538.71, "r²SCAN, half a hole": 539.33, "LAK, whole hole": 538.66}, {"member": "cell 6, site 122, O 101 (In2Ga)", "r²SCAN, whole hole": 539.14, "r²SCAN, half a hole": 539.87, "LAK, whole hole": 539.1}, {"member": "cell 6, site 76, O 84 (InGa)", "note": "Its form leaves a lasting rearrangement of the film.", "r²SCAN, whole hole": 539.53, "r²SCAN, half a hole": 540.23, "LAK, whole hole": 539.46}, {"member": "cell 6, site 79, O 169 (InGa)", "note": "Its form leaves a lasting rearrangement of the film.", "r²SCAN, whole hole": 539.63, "r²SCAN, half a hole": 540.38, "LAK, whole hole": 539.65}, {"member": "cell 7, site 116, O 168 (InGa)", "note": "Its form leaves a lasting rearrangement of the film.", "r²SCAN, whole hole": 539.62, "r²SCAN, half a hole": 540.3, "LAK, whole hole": 539.64}, {"member": "cell 7, site 133, O 178 (InGa)", "r²SCAN, whole hole": 539.77, "r²SCAN, half a hole": 540.45, "LAK, whole hole": 539.78}, {"member": "cell 7, site 74, O 97 (In2)", "r²SCAN, whole hole": 539.5, "r²SCAN, half a hole": 540.13, "LAK, whole hole": 539.48}, {"member": "cell 7, site 87, O 99 (Ga2)", "r²SCAN, whole hole": 539.42, "r²SCAN, half a hole": 540.26, "LAK, whole hole": 539.43}, {"member": "cell 8, site 135, O 106 (Ga2)", "r²SCAN, whole hole": 539.84, "r²SCAN, half a hole": 540.73, "LAK, whole hole": 539.86}, {"member": "cell 8, site 169, O 169 (In2Ga)", "r²SCAN, whole hole": 540.04, "r²SCAN, half a hole": 540.62, "LAK, whole hole": 540.05}, {"member": "cell 8, site 73, O 177 (In3)", "note": "Its form leaves a lasting rearrangement of the film.", "r²SCAN, whole hole": 539.24, "r²SCAN, half a hole": 539.88, "LAK, whole hole": 539.23}, {"member": "cell 8, site 88, O 146 (InGa)", "r²SCAN, whole hole": 539.94, "r²SCAN, half a hole": 540.64, "LAK, whole hole": 539.98}], "agreement": {"margin": 0.1, "all methods": {"on_each_member's_sign": {"agree": 32, "disagree": 0}, "on_each_pair's_order": {"agree": 350, "disagree": 3, "too_close_to_tell": 143}}, "r²SCAN, half a hole against r²SCAN, whole hole": {"on_each_member's_sign": {"agree": 32, "disagree": 0}, "on_each_pair's_order": {"agree": 359, "disagree": 2, "too_close_to_tell": 135}, "mean_difference": 0.686, "mean_absolute_difference_as_percent_of_the_mean_size": 0.1, "mean_absolute_difference_in_changes_between_members_as_percent_of_their_mean_size": 24.8}, "LAK, whole hole against r²SCAN, whole hole": {"on_each_member's_sign": {"agree": 32, "disagree": 0}, "on_each_pair's_order": {"agree": 381, "disagree": 0, "too_close_to_tell": 115}, "mean_difference": 0.000312, "mean_absolute_difference_as_percent_of_the_mean_size": 0.0, "mean_absolute_difference_in_changes_between_members_as_percent_of_their_mean_size": 9.2}}}, {"quantity": "the change from the perfect film in the edge of a hydroxyl's O at charge +1, in eV", "methods_and_checks": ["Plane-wave PAW DFT in VASP 6.6.1, with the potentials In_d, Ga_d_GW, Zn, O and H, at 450 eV, in a periodic amorphous cell of about 72 metal atoms, made self-consistent at the one k-point (¼, ¼, ¼). Each run begins with a rough one in PBEsol, which in a charged cell gives a BRMIX warning, as it starts from neutral atoms. Every run is a single point at a structure that r²SCAN relaxed in our DFT code, in a cell that a learned potential had quenched. A defect's structure is a minimum from a search about one site. It needn't be the lowest there, nor its charge the stable one. The cell has one defect for about 100 O, and a uniform background cancels any charge. Its O are matched to the perfect film's by the least movement, which also names any vacant site, and a distance from the defect is from the nearest of that site and its H. The O K edge is the absorption of X-rays by one O's 1s electron, in the dipole approximation, as the mean of three polarisations. The cell is made self-consistent, without spin, with a whole 1s electron or half of one taken from that O and from the cell, in the meta-GGA r²SCAN or LAK. With that density held, the empty levels are found at four special k-points. A line's energy is its level, plus the cost in total energy of the whole hole in the same functional, plus one constant for each method, which puts crystalline ZnO's highest peak at 537.6 eV, the median of seven published spectra, which span 1.1 eV. Lines are Gaussians, 1 eV wide at half height, and there are no vibrations or excitations of a second electron. Everything is for 528 to 548 eV. The edge is where the cross-section first reaches 0.25 Mb, the mean energy is weighted by it, and a peak is a maximum that stands out by 3% of the highest. An initial-state shift is the depth of r²SCAN's 1s level with no hole, less the mean in the perfect cell. For that, the levels of the half of the atoms that lie furthest from the defect are aligned with the perfect cell's. The O is the hydroxyl's, or at a vacancy the one within 4 Å whose level the vacancy changes most, up or down. It's compared with the O at the same site of the perfect film. A film's spectrum would be the mean over all its O. The initial-state shifts aren't corrected for the charged defect's periodic images or background. In, Ga and Zn count as bonded to O within 2.65, 2.35 and 2.5 Å, and to H within 2.45, 2.2 and 2.25, and H to O within 1.3. At three sites in r²SCAN with a whole hole, a 3×3×3 mesh in place of the four k-points changed the cross-section by 1% on average, and moved the edge and peaks by at most 0.1 eV, though a faint peak can come or go. No larger cell was tried, and no second code has repeated a spectrum. Six measured peaks of crystalline β-Ga₂O₃, In₂O₃ and Mg(OH)₂ were compared with our nearest ones. On the scale that we had fixed beforehand, from the highest peaks of ZnO and MgO, r²SCAN's with a whole hole were 1.0 eV off on average, or 30% of the peaks' spacing, which misses our bar of 15%. That matched different peaks of MgO, so after seeing the spectra we set the scale here on ZnO alone. On it the miss is 0.5 eV (15%) with a whole hole in either functional, which is no fresh test. Half a hole does as well on the oxides, but gives no separate first peak in the hydroxide. The heights weren't checked, and we found no measured spectrum of a film like these or of a defect."], "members": [{"member": "cell 1, site 124, O 165 (InGa)", "r²SCAN, whole hole": 1.89, "r²SCAN, half a hole": 1.96, "LAK, whole hole": 1.96}, {"member": "cell 1, site 140, O 103 (InGa2)", "note": "Its form lies over another that a wider search found at its site.", "r²SCAN, whole hole": 1.36, "r²SCAN, half a hole": 1.46, "LAK, whole hole": 1.45}, {"member": "cell 1, site 163, O 75 (In3)", "r²SCAN, whole hole": 2.13, "r²SCAN, half a hole": 2.23, "LAK, whole hole": 2.27}, {"member": "cell 1, site 78, O 130 (InGa)", "note": "Its form lies over another that a wider search found at its site.", "r²SCAN, whole hole": 1.81, "r²SCAN, half a hole": 1.7, "LAK, whole hole": 1.93}, {"member": "cell 2, site 102, O 102 (In2Ga)", "r²SCAN, whole hole": 1.8, "r²SCAN, half a hole": 1.98, "LAK, whole hole": 1.91}, {"member": "cell 2, site 105, O 151 (In2Ga)", "r²SCAN, whole hole": 2.52, "r²SCAN, half a hole": 2.63, "LAK, whole hole": 2.55}, {"member": "cell 2, site 133, O 135 (In2)", "r²SCAN, whole hole": 1.64, "r²SCAN, half a hole": 1.78, "LAK, whole hole": 1.77}, {"member": "cell 2, site 170, O 134 (In2Ga)", "r²SCAN, whole hole": 1.94, "r²SCAN, half a hole": 1.9, "LAK, whole hole": 2.05}, {"member": "cell 3, site 111, O 165 (In2Ga)", "r²SCAN, whole hole": 1.75, "r²SCAN, half a hole": 2.16, "LAK, whole hole": 1.86}, {"member": "cell 3, site 133, O 155 (In2)", "r²SCAN, whole hole": 1.8, "r²SCAN, half a hole": 1.76, "LAK, whole hole": 1.94}, {"member": "cell 3, site 149, O 107 (InGa)", "note": "Its form leaves a lasting rearrangement of the film.", "r²SCAN, whole hole": 1.5, "r²SCAN, half a hole": 1.53, "LAK, whole hole": 1.62}, {"member": "cell 3, site 88, O 164 (InGa)", "note": "Its form leaves a lasting rearrangement of the film. Its form lies over another that a wider search found at its site.", "r²SCAN, whole hole": 1.13, "r²SCAN, half a hole": 1.06, "LAK, whole hole": 1.27}, {"member": "cell 4, site 108, O 120 (In2Ga)", "r²SCAN, whole hole": 2.25, "r²SCAN, half a hole": 2.61, "LAK, whole hole": 2.11}, {"member": "cell 4, site 131, O 151 (In3)", "note": "Its form leaves a lasting rearrangement of the film.", "r²SCAN, whole hole": 2.05, "r²SCAN, half a hole": 2.13, "LAK, whole hole": 2.15}, {"member": "cell 4, site 163, O 82 (In2)", "r²SCAN, whole hole": 2.6, "r²SCAN, half a hole": 2.58, "LAK, whole hole": 2.72}, {"member": "cell 4, site 91, O 166 (In3)", "note": "Its form leaves a lasting rearrangement of the film.", "r²SCAN, whole hole": 2.06, "r²SCAN, half a hole": 2.14, "LAK, whole hole": 2.17}, {"member": "cell 5, site 122, O 86 (In2Ga)", "r²SCAN, whole hole": 2.23, "r²SCAN, half a hole": 2.3, "LAK, whole hole": 2.33}, {"member": "cell 5, site 125, O 169 (In2Ga)", "r²SCAN, whole hole": 1.65, "r²SCAN, half a hole": 1.7, "LAK, whole hole": 1.76}, {"member": "cell 5, site 135, O 145 (In3)", "r²SCAN, whole hole": 1.89, "r²SCAN, half a hole": 1.96, "LAK, whole hole": 2.0}, {"member": "cell 5, site 99, O 150 (InGa2)", "note": "Its form leaves a lasting rearrangement of the film.", "r²SCAN, whole hole": 1.16, "r²SCAN, half a hole": 1.2, "LAK, whole hole": 1.22}, {"member": "cell 6, site 109, O 89 (In2)", "r²SCAN, whole hole": 2.17, "r²SCAN, half a hole": 2.36, "LAK, whole hole": 2.26}, {"member": "cell 6, site 122, O 101 (In2Ga)", "r²SCAN, whole hole": 2.16, "r²SCAN, half a hole": 2.22, "LAK, whole hole": 2.22}, {"member": "cell 6, site 76, O 84 (InGa)", "note": "Its form leaves a lasting rearrangement of the film.", "r²SCAN, whole hole": 1.78, "r²SCAN, half a hole": 2.32, "LAK, whole hole": 1.76}, {"member": "cell 6, site 79, O 169 (InGa)", "note": "Its form leaves a lasting rearrangement of the film.", "r²SCAN, whole hole": 1.58, "r²SCAN, half a hole": 1.74, "LAK, whole hole": 1.7}, {"member": "cell 7, site 116, O 168 (InGa)", "note": "Its form leaves a lasting rearrangement of the film.", "r²SCAN, whole hole": 1.46, "r²SCAN, half a hole": 1.51, "LAK, whole hole": 1.55}, {"member": "cell 7, site 133, O 178 (InGa)", "r²SCAN, whole hole": 1.64, "r²SCAN, half a hole": 1.73, "LAK, whole hole": 1.79}, {"member": "cell 7, site 74, O 97 (In2)", "r²SCAN, whole hole": 2.34, "r²SCAN, half a hole": 2.41, "LAK, whole hole": 2.49}, {"member": "cell 7, site 87, O 99 (Ga2)", "r²SCAN, whole hole": 1.61, "r²SCAN, half a hole": 1.64, "LAK, whole hole": 1.69}, {"member": "cell 8, site 135, O 106 (Ga2)", "r²SCAN, whole hole": 2.46, "r²SCAN, half a hole": 2.71, "LAK, whole hole": 2.6}, {"member": "cell 8, site 169, O 169 (In2Ga)", "r²SCAN, whole hole": 0.77, "r²SCAN, half a hole": 0.74, "LAK, whole hole": 0.84}, {"member": "cell 8, site 73, O 177 (In3)", "note": "Its form leaves a lasting rearrangement of the film.", "r²SCAN, whole hole": 2.34, "r²SCAN, half a hole": 2.4, "LAK, whole hole": 2.48}, {"member": "cell 8, site 88, O 146 (InGa)", "r²SCAN, whole hole": 1.79, "r²SCAN, half a hole": 1.8, "LAK, whole hole": 1.92}], "agreement": {"margin": 0.1, "all methods": {"on_each_member's_sign": {"agree": 32, "disagree": 0}, "on_each_pair's_order": {"agree": 379, "disagree": 19, "too_close_to_tell": 98}}, "r²SCAN, half a hole against r²SCAN, whole hole": {"on_each_member's_sign": {"agree": 32, "disagree": 0}, "on_each_pair's_order": {"agree": 395, "disagree": 9, "too_close_to_tell": 92}, "mean_difference": 0.0966, "mean_absolute_difference_as_percent_of_the_mean_size": 6.3, "mean_absolute_difference_in_changes_between_members_as_percent_of_their_mean_size": 29.1}, "LAK, whole hole against r²SCAN, whole hole": {"on_each_member's_sign": {"agree": 32, "disagree": 0}, "on_each_pair's_order": {"agree": 419, "disagree": 1, "too_close_to_tell": 76}, "mean_difference": 0.0963, "mean_absolute_difference_as_percent_of_the_mean_size": 5.7, "mean_absolute_difference_in_changes_between_members_as_percent_of_their_mean_size": 10.9}}}, {"quantity": "the change from the perfect film in the mean energy of a hydroxyl's O at charge +1, in eV", "methods_and_checks": ["Plane-wave PAW DFT in VASP 6.6.1, with the potentials In_d, Ga_d_GW, Zn, O and H, at 450 eV, in a periodic amorphous cell of about 72 metal atoms, made self-consistent at the one k-point (¼, ¼, ¼). Each run begins with a rough one in PBEsol, which in a charged cell gives a BRMIX warning, as it starts from neutral atoms. Every run is a single point at a structure that r²SCAN relaxed in our DFT code, in a cell that a learned potential had quenched. A defect's structure is a minimum from a search about one site. It needn't be the lowest there, nor its charge the stable one. The cell has one defect for about 100 O, and a uniform background cancels any charge. Its O are matched to the perfect film's by the least movement, which also names any vacant site, and a distance from the defect is from the nearest of that site and its H. The O K edge is the absorption of X-rays by one O's 1s electron, in the dipole approximation, as the mean of three polarisations. The cell is made self-consistent, without spin, with a whole 1s electron or half of one taken from that O and from the cell, in the meta-GGA r²SCAN or LAK. With that density held, the empty levels are found at four special k-points. A line's energy is its level, plus the cost in total energy of the whole hole in the same functional, plus one constant for each method, which puts crystalline ZnO's highest peak at 537.6 eV, the median of seven published spectra, which span 1.1 eV. Lines are Gaussians, 1 eV wide at half height, and there are no vibrations or excitations of a second electron. Everything is for 528 to 548 eV. The edge is where the cross-section first reaches 0.25 Mb, the mean energy is weighted by it, and a peak is a maximum that stands out by 3% of the highest. An initial-state shift is the depth of r²SCAN's 1s level with no hole, less the mean in the perfect cell. For that, the levels of the half of the atoms that lie furthest from the defect are aligned with the perfect cell's. The O is the hydroxyl's, or at a vacancy the one within 4 Å whose level the vacancy changes most, up or down. It's compared with the O at the same site of the perfect film. A film's spectrum would be the mean over all its O. The initial-state shifts aren't corrected for the charged defect's periodic images or background. In, Ga and Zn count as bonded to O within 2.65, 2.35 and 2.5 Å, and to H within 2.45, 2.2 and 2.25, and H to O within 1.3. At three sites in r²SCAN with a whole hole, a 3×3×3 mesh in place of the four k-points changed the cross-section by 1% on average, and moved the edge and peaks by at most 0.1 eV, though a faint peak can come or go. No larger cell was tried, and no second code has repeated a spectrum. Six measured peaks of crystalline β-Ga₂O₃, In₂O₃ and Mg(OH)₂ were compared with our nearest ones. On the scale that we had fixed beforehand, from the highest peaks of ZnO and MgO, r²SCAN's with a whole hole were 1.0 eV off on average, or 30% of the peaks' spacing, which misses our bar of 15%. That matched different peaks of MgO, so after seeing the spectra we set the scale here on ZnO alone. On it the miss is 0.5 eV (15%) with a whole hole in either functional, which is no fresh test. Half a hole does as well on the oxides, but gives no separate first peak in the hydroxide. The heights weren't checked, and we found no measured spectrum of a film like these or of a defect."], "members": [{"member": "cell 1, site 124, O 165 (InGa)", "r²SCAN, whole hole": 1.36, "r²SCAN, half a hole": 1.9, "LAK, whole hole": 1.38}, {"member": "cell 1, site 140, O 103 (InGa2)", "note": "Its form lies over another that a wider search found at its site.", "r²SCAN, whole hole": 0.89, "r²SCAN, half a hole": 1.31, "LAK, whole hole": 0.93}, {"member": "cell 1, site 163, O 75 (In3)", "r²SCAN, whole hole": 0.89, "r²SCAN, half a hole": 1.33, "LAK, whole hole": 0.91}, {"member": "cell 1, site 78, O 130 (InGa)", "note": "Its form lies over another that a wider search found at its site.", "r²SCAN, whole hole": 1.03, "r²SCAN, half a hole": 1.51, "LAK, whole hole": 1.09}, {"member": "cell 2, site 102, O 102 (In2Ga)", "r²SCAN, whole hole": 1.21, "r²SCAN, half a hole": 1.65, "LAK, whole hole": 1.25}, {"member": "cell 2, site 105, O 151 (In2Ga)", "r²SCAN, whole hole": 1.04, "r²SCAN, half a hole": 1.53, "LAK, whole hole": 1.03}, {"member": "cell 2, site 133, O 135 (In2)", "r²SCAN, whole hole": 1.08, "r²SCAN, half a hole": 1.54, "LAK, whole hole": 1.08}, {"member": "cell 2, site 170, O 134 (In2Ga)", "r²SCAN, whole hole": 0.75, "r²SCAN, half a hole": 1.15, "LAK, whole hole": 0.78}, {"member": "cell 3, site 111, O 165 (In2Ga)", "r²SCAN, whole hole": 1.25, "r²SCAN, half a hole": 1.81, "LAK, whole hole": 1.25}, {"member": "cell 3, site 133, O 155 (In2)", "r²SCAN, whole hole": 0.76, "r²SCAN, half a hole": 1.28, "LAK, whole hole": 0.79}, {"member": "cell 3, site 149, O 107 (InGa)", "note": "Its form leaves a lasting rearrangement of the film.", "r²SCAN, whole hole": 1.36, "r²SCAN, half a hole": 1.77, "LAK, whole hole": 1.39}, {"member": "cell 3, site 88, O 164 (InGa)", "note": "Its form leaves a lasting rearrangement of the film. Its form lies over another that a wider search found at its site.", "r²SCAN, whole hole": 0.97, "r²SCAN, half a hole": 1.29, "LAK, whole hole": 0.99}, {"member": "cell 4, site 108, O 120 (In2Ga)", "r²SCAN, whole hole": 1.04, "r²SCAN, half a hole": 1.56, "LAK, whole hole": 1.02}, {"member": "cell 4, site 131, O 151 (In3)", "note": "Its form leaves a lasting rearrangement of the film.", "r²SCAN, whole hole": 0.68, "r²SCAN, half a hole": 1.23, "LAK, whole hole": 0.71}, {"member": "cell 4, site 163, O 82 (In2)", "r²SCAN, whole hole": 1.15, "r²SCAN, half a hole": 1.77, "LAK, whole hole": 1.19}, {"member": "cell 4, site 91, O 166 (In3)", "note": "Its form leaves a lasting rearrangement of the film.", "r²SCAN, whole hole": 1.22, "r²SCAN, half a hole": 1.75, "LAK, whole hole": 1.22}, {"member": "cell 5, site 122, O 86 (In2Ga)", "r²SCAN, whole hole": 0.77, "r²SCAN, half a hole": 1.2, "LAK, whole hole": 0.78}, {"member": "cell 5, site 125, O 169 (In2Ga)", "r²SCAN, whole hole": 1.22, "r²SCAN, half a hole": 1.58, "LAK, whole hole": 1.27}, {"member": "cell 5, site 135, O 145 (In3)", "r²SCAN, whole hole": 1.2, "r²SCAN, half a hole": 1.68, "LAK, whole hole": 1.26}, {"member": "cell 5, site 99, O 150 (InGa2)", "note": "Its form leaves a lasting rearrangement of the film.", "r²SCAN, whole hole": 0.92, "r²SCAN, half a hole": 1.15, "LAK, whole hole": 0.94}, {"member": "cell 6, site 109, O 89 (In2)", "r²SCAN, whole hole": 0.61, "r²SCAN, half a hole": 1.17, "LAK, whole hole": 0.62}, {"member": "cell 6, site 122, O 101 (In2Ga)", "r²SCAN, whole hole": 0.64, "r²SCAN, half a hole": 1.09, "LAK, whole hole": 0.64}, {"member": "cell 6, site 76, O 84 (InGa)", "note": "Its form leaves a lasting rearrangement of the film.", "r²SCAN, whole hole": 0.93, "r²SCAN, half a hole": 1.3, "LAK, whole hole": 0.91}, {"member": "cell 6, site 79, O 169 (InGa)", "note": "Its form leaves a lasting rearrangement of the film.", "r²SCAN, whole hole": 1.19, "r²SCAN, half a hole": 1.69, "LAK, whole hole": 1.23}, {"member": "cell 7, site 116, O 168 (InGa)", "note": "Its form leaves a lasting rearrangement of the film.", "r²SCAN, whole hole": 0.91, "r²SCAN, half a hole": 1.32, "LAK, whole hole": 0.94}, {"member": "cell 7, site 133, O 178 (InGa)", "r²SCAN, whole hole": 1.0, "r²SCAN, half a hole": 1.42, "LAK, whole hole": 1.01}, {"member": "cell 7, site 74, O 97 (In2)", "r²SCAN, whole hole": 0.95, "r²SCAN, half a hole": 1.46, "LAK, whole hole": 0.96}, {"member": "cell 7, site 87, O 99 (Ga2)", "r²SCAN, whole hole": 0.91, "r²SCAN, half a hole": 1.25, "LAK, whole hole": 0.95}, {"member": "cell 8, site 135, O 106 (Ga2)", "r²SCAN, whole hole": 1.31, "r²SCAN, half a hole": 1.76, "LAK, whole hole": 1.35}, {"member": "cell 8, site 169, O 169 (In2Ga)", "r²SCAN, whole hole": 1.08, "r²SCAN, half a hole": 1.37, "LAK, whole hole": 1.1}, {"member": "cell 8, site 73, O 177 (In3)", "note": "Its form leaves a lasting rearrangement of the film.", "r²SCAN, whole hole": 1.02, "r²SCAN, half a hole": 1.56, "LAK, whole hole": 1.05}, {"member": "cell 8, site 88, O 146 (InGa)", "r²SCAN, whole hole": 1.19, "r²SCAN, half a hole": 1.76, "LAK, whole hole": 1.24}], "agreement": {"margin": 0.1, "all methods": {"on_each_member's_sign": {"agree": 32, "disagree": 0}, "on_each_pair's_order": {"agree": 319, "disagree": 1, "too_close_to_tell": 176}}, "r²SCAN, half a hole against r²SCAN, whole hole": {"on_each_member's_sign": {"agree": 32, "disagree": 0}, "on_each_pair's_order": {"agree": 331, "disagree": 1, "too_close_to_tell": 164}, "mean_difference": 0.457, "mean_absolute_difference_as_percent_of_the_mean_size": 44.9, "mean_absolute_difference_in_changes_between_members_as_percent_of_their_mean_size": 42.4}, "LAK, whole hole against r²SCAN, whole hole": {"on_each_member's_sign": {"agree": 32, "disagree": 0}, "on_each_pair's_order": {"agree": 370, "disagree": 0, "too_close_to_tell": 126}, "mean_difference": 0.0228, "mean_absolute_difference_as_percent_of_the_mean_size": 2.6, "mean_absolute_difference_in_changes_between_members_as_percent_of_their_mean_size": 10.2}}}]}